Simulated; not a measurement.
{"formula": "La2Ti2O5S2", "space_group": "I4/mmm", "property": "Seebeck coefficient against doping and temperature", "of": {"carriers": "electrons"}, "method": {"name": "Boltzmann equation at a constant relaxation time, on r²SCAN's bands with spin–orbit coupling", "program": "The DFT code and BoltzTraP2 26.3.1", "known_error": "In our only tests with gaps over 1 eV in r²SCAN, on three oxides and TiCoSb, whose gaps reach 2.2 eV, it fell short of all 14 measured coefficients, typically by a third. Our checks add no k-points between the lines that a note describes, so a value can occasionally be off by several times what they show, above all where many bands cross near an edge, as in a supercell."}, "notes": ["Each mass is that of one parabolic band with as many electrons and the same conductivity or Seebeck coefficient. Those are of the electrons alone, and count the undoped crystal's own among them.", "While one sign of carrier conducts, the coefficient depends on how the relaxation time changes with energy, and not on its length. The second set of values has scattering in proportion to the density of states, which in doped crystals missed measurements by more, nearly always falling short, and sometimes had the wrong sign.", "The highest power factor is sought among the dopings of 10¹⁷ to 10²¹ per cm³ that give the coefficient the carriers' own sign, and leave the Fermi level within 0.5 eV of the gap.", "Doping only moves the Fermi level in the static crystal's bands, which is crude at 10²¹ per cm³. Phonon drag and polarons are left out, and whether the crystal can be so doped or so heated isn't calculated.", "The remaining notes are on the crystal's structure and ground state.", "The gap in r²SCAN is typically 20 to 30% too narrow, by our tests."], "caution": "Some of these results are doubtful; see the notes after them.", "values": {"net_doping_per_cm3": [1e+18, 1e+19, 1e+20, 1e+21], "seebeck_coefficient_microvolt_per_K": {"300 K": [-568, -370, -178, -33], "600 K": [-635, -437, -240, -63], "900 K": [-648, -475, -278, -96]}, "seebeck_coefficient_with_scattering_by_density_of_states_microvolt_per_K": {"300 K": [-540, -343, -160, -27], "600 K": [-618, -420, -225, -46], "900 K": [-626, -454, -257, -62]}, "seebeck_coefficient_by_axis_microvolt_per_K": {"a": {"300 K": [-568, -370, -178, -33], "600 K": [-635, -437, -240, -63], "900 K": [-649, -475, -278, -96]}, "c": {"300 K": [null, null, null, -224], "600 K": [null, null, null, -408], "900 K": [883, -687, -649, -381]}}, "conductivity_over_relaxation_time_1e18_per_ohm_m_s": {"300 K": [0.03, 0.3, 2.9, 25], "600 K": [0.028, 0.28, 2.8, 25], "900 K": [0.027, 0.27, 2.6, 22]}, "conductivity_over_relaxation_time_by_axis_1e18_per_ohm_m_s": {"a": {"300 K": [0.045, 0.45, 4.4, 38], "600 K": [0.043, 0.43, 4.2, 37], "900 K": [0.041, 0.4, 3.9, 34]}, "c": {"300 K": [null, null, null, 0.00056], "600 K": [null, null, null, 0.0031], "900 K": [2.6e-05, 3.1e-05, 0.00031, 0.0095]}}, "undoped_seebeck_coefficient_microvolt_per_K": {"600 K": -62, "900 K": -96}, "undoped_seebeck_coefficient_with_scattering_by_density_of_states_microvolt_per_K": {"600 K": 152, "900 K": -79}, "undoped_seebeck_coefficient_by_axis_microvolt_per_K": {"a": {"600 K": -69, "900 K": -105}, "c": {"600 K": 1372, "900 K": 945}}, "undoped_conductivity_over_relaxation_time_1e18_per_ohm_m_s": {"600 K": 8.6e-05, "900 K": 0.0065}, "undoped_conductivity_over_relaxation_time_by_axis_1e18_per_ohm_m_s": {"a": {"600 K": 0.00013, "900 K": 0.0097}, "c": {"600 K": 1.2e-06, "900 K": 0.00017}}, "undoped_carriers_of_each_sign_per_cm3": {"600 K": 1600000000000000.0, "900 K": 1.4e+17}, "fermi_level_above_the_conduction_band_bottom_eV": {"300 K": [-0.11, -0.05, 0.02, 0.22], "600 K": [-0.27, -0.15, -0.02, 0.22], "900 K": [-0.44, -0.27, -0.08, 0.2]}, "conductivity_mass_in_electron_masses": {"300 K": [0.94, 0.94, 0.96, 1.1], "600 K": [0.99, 0.99, 1.0, 1.1], "900 K": [1.1, 1.1, 1.1, 1.3]}, "seebeck_mass_in_electron_masses": {"300 K": [1.8, 1.8, 1.7, 1.1], "600 K": [1.5, 1.5, 1.4, 1.1], "900 K": [1.3, 1.3, 1.3, 1.1]}, "highest_power_factor_over_relaxation_time_1e10_W_per_m_K2_s": {"300 K": 9.4, "600 K": 18, "900 K": 27}, "doping_at_that_power_factor_per_cm3": {"300 K": 1e+20, "600 K": 2e+20, "900 K": 4e+20}, "seebeck_coefficient_at_that_power_factor_microvolt_per_K": {"300 K": -162, "600 K": -169, "900 K": -172}, "gap_of_these_bands_eV": 1.19}, "structure": {"cell": {"a": 3.895, "c": 23.469}, "sites": [["La", "4e", 0, 0, 0.3356], ["Ti", "4e", 0, 0, 0.0763], ["O", "2a", 0, 0, 0], ["O", "8g", 0, 0.5, 0.0942], ["S", "4e", 0, 0, 0.2019]], "relaxed_in": "r²SCAN", "starting_structure": "a calculated one from the Alexandria database"}, "ground_state": {"method": "r²SCAN", "program": "dft", "energy_above_hull_meV_per_atom": 6, "magnetic_order": "none"}, "notes_on_the_results": {"notes": ["The undoped crystal's own electrons and holes change the coefficient by 10 μV/K or more up to 10¹⁸ per cm³ at 900 K, and the second set's often at heavier doping and lower temperature too. Those values hang on the gap, and on giving electrons and holes the same relaxation time. r²SCAN usually makes a gap too narrow. HSE06 gives these bands a gap of 1.98 eV.", "The bands have a gap of 1.19 eV, against a gap of 1.26 eV without spin–orbit coupling. r²SCAN puts empty f bands too low and filled ones too high, so these results would be unreliable if the narrow f bands of La lay near a band edge, which this calculation doesn't tell.", "Within 0.3 eV of their bottom, the conduction bands have minima at Γ (one valley) and at the zone-boundary point k = (0, 0, 1) (one valley, 0.03 eV higher). Here k is in the reciprocal axes of the conventional cell. Valleys with a barrier of under 15 meV between them count as one. Where two bands cross, the interpolation can make the crossing look like a valley.", "The sums count the calculated bands' states within 1.2 eV of the band edges, with BoltzTraP2's limit on the Fermi function's argument (fd._FD_XMAX) set to 60. For the second set, our script finds the mean squared velocity at each energy in bins of 0.005 meV, on up to eight randomly shifted k-meshes.", "BoltzTraP2 interpolated the bands from 359 k-points that symmetry leaves distinct, and misses further points near the edges by about 1 meV. The crystal's lattice planes lie up to 11.7 Å apart, so each k-point near a band edge was put on a line of 16 across the zone, at right angles to those planes. As a check, the sums were repeated with lines of half as many, and with a Fourier series that is smoother from one line to the next, each time with other random shifts. That changes the given tables of Seebeck coefficients and conductivities by 5% or less, with a coefficient's size taken as at least 86 μV/K and at most 500. Any that it changes by over 5%, or doesn't give, is null, as is an axis's coefficient wherever its conductivity is. So is any mass or power factor that rests on one, or itself changes by over 10%, or whose best doping isn't settled.", "The undoped values hang on the gap, and the coefficient above all on the assumption that electrons and holes have the same relaxation time. At 600 K the two sets disagree even in its sign, so the bands alone don't settle it. At 600 K they hold only for a perfect crystal, since a real one's defects can outnumber so few carriers. At 300 K so few carriers cross the gap that they aren't given.", "The values without an axis are for grains of all orientations side by side. It can conduct under 5% as well along c as it does at best, so the coefficient there is of little use, and a few carriers of the other sign can set it."]}, "run_times": {"this_property": ["r²SCAN+SOC single point with band energies, 3 runs (11 atoms, 49 k-points): from 11 s (bands at 30 k-points) to 11 s (bands at 36 k-points) on 16 vCPUs (AMD EPYC), summing to 33 s.", "r²SCAN+SOC single point with band energies, 2 runs (11 atoms, 49 k-points): 74 s (bands at 135 k-points) and 3.0 min (bands at 134 k-points) on 4 vCPUs (Intel Xeon).", "BoltzTraP2, band interpolation and Boltzmann transport, 3 runs (11 atoms, 9 bands): from 15 s (197 irreducible k-points) to 17 s (359 irreducible k-points) on 4 vCPUs (AMD EPYC), summing to 49 s.", "BoltzTraP2, band interpolation and search for valleys (11 atoms, 9 bands, 96 irreducible k-points): 4 s on 4 vCPUs (AMD EPYC).", "Together these used 29 vCPU-minutes."]}}